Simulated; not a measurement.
{"formula": "KYHP3O10", "space_group": "P-1", "property": "elastic stiffness", "method": {"name": "r²SCAN, from the stresses under strains of about 1% with the atoms relaxed, at 0 K", "program": "dft", "known_error": "In our tests of r²SCAN on semiconductors and insulators without moments, the bulk modulus was typically 6% from the measured one (167 crystals), and the shear modulus 4%, mostly too high (57)."}, "notes": ["The constants are the independent ones, in Voigt's notation, with x along a and y in the plane of a and b.", "The first three moduli are a polycrystal's, as Hill's means of Reuss's and Voigt's bounds, and they give the sound speeds and the Debye temperature. The hydrostatic bulk modulus is a single crystal's, in the limit of zero pressure. The minimum conductivity is Cahill's estimate of what vibrations alone would carry in the same solid fully disordered, at high temperature, and isn't the crystal's.", "An elastically stable crystal can still have unstable vibrations.", "The remaining notes are on the crystal's structure and ground state.", "The gap in r²SCAN is typically 20 to 30% too narrow, by our tests."], "values": {"bulk_modulus_GPa": 45.1, "shear_modulus_GPa": 28.5, "young_modulus_GPa": 70.7, "poisson_ratio": 0.24, "elastically_stable": true, "elastic_constants_GPa": {"C11": 120, "C12": 30.2, "C13": 26.0, "C22": 76.6, "C23": 23.9, "C33": 79.8, "C44": 24.5, "C55": 27.2, "C66": 35.2, "C14": 6.8, "C15": -4.6, "C16": -6.1, "C24": 10.7, "C25": 3.8, "C26": 1.9, "C34": 12.7, "C35": 3.2, "C36": 5.5, "C45": 6.3, "C46": 6.8, "C56": 6.7}, "density_g_per_cm3": 3.08, "hydrostatic_bulk_modulus_GPa": 41.7, "bulk_modulus_bounds_GPa": [41.7, 48.5], "shear_modulus_bounds_GPa": [26.6, 30.5], "universal_anisotropy_index": 0.9, "bulk_over_shear_modulus": 1.58, "young_moduli_along_x_y_z_GPa": [101, 62.9, 66.0], "linear_compressibilities_along_x_y_z_per_TPa": [4.42, 9.72, 9.85], "longitudinal_sound_speed_km_per_s": 5.19, "transverse_sound_speed_km_per_s": 3.04, "mean_sound_speed_km_per_s": 3.37, "debye_temperature_K": 429, "minimum_lattice_thermal_conductivity_W_per_m_K": 1.1}, "structure": {"cell": {"a": 6.868, "b": 7.643, "c": 8.529, "alpha": 73.44, "beta": 73.69, "gamma": 82.37}, "sites": [["K", "2i", 0.2047, 0.2155, 0.0402], ["Y", "2i", 0.2244, 0.1279, 0.5112], ["H", "2i", 0.3152, 0.7031, 0.0763], ["P", "2i", 0.1471, 0.536, 0.6357], ["P", "2i", 0.3306, 0.7302, 0.8111], ["P", "2i", 0.3317, 0.8104, 0.3411], ["O", "2i", 0.0441, 0.3462, 0.3405], ["O", "2i", 0.1338, 0.9303, 0.3734], ["O", "2i", 0.1352, 0.334, 0.6718], ["O", "2i", 0.1942, 0.8939, 0.7557], ["O", "2i", 0.2581, 0.6456, 0.0061], ["O", "2i", 0.2825, 0.5609, 0.7514], ["O", "2i", 0.282, 0.6013, 0.4463], ["O", "2i", 0.4175, 0.8066, 0.1606], ["O", "2i", 0.4451, 0.2471, 0.2476], ["O", "2i", 0.469, 0.87, 0.4266]], "relaxed_in": "r²SCAN", "starting_structure": "a calculated one from the Materials Cloud three-dimensional crystals database, as copied in the data set Massive Atomic Diversity"}, "ground_state": {"method": "r²SCAN", "program": "dft", "energy_above_hull_meV_per_atom": 0, "magnetic_order": "none"}, "run_times": {"this_property": ["r²SCAN relaxation in a fixed cell for the elastic constants, 13 runs (32 atoms, 48 k-points): from 26 s (6 steps) to 51 s (8 steps) on 16 vCPUs (AMD EPYC), summing to 8.4 min."]}}